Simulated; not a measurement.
{"formula": "Rb3LaCe2S6", "space_group": "C2/m", "property": "Bader charges", "method": {"name": "r²SCAN+rVV10, with Bader's analysis of the density", "program": "our DFT code", "known_error": "In our tests on over 100 crystals, our DFT code's and VASP's mean charges of an element differed by 0.01 e in the median, and by about 0.3 e at most, in perchlorates, where our DFT code's match a calculation with all the electrons."}, "notes": ["A Bader charge is not an oxidation state: in a salt it's usually smaller, and in an alloy it also counts how the atoms share the space.", "Our own script averages the atoms' charges, and gives any maximum of the density on a bond between two like atoms of a non-metal or metalloid to those atoms.", "The remaining notes are on the crystal's structure and ground state.", "r²SCAN leaves the 4f electron of trivalent Ce at the Fermi level, which can make an insulator a metal. A partly filled 4f shell has several states in r²SCAN, and a calculation can end in one that is up to 0.1 eV per atom above the lowest.", "r²SCAN+rVV10 can choose the wrong magnetic order, or give one to a crystal that really has none."], "caution": "The crystal's structure or ground state is in some doubt; see the notes after the results.", "values": {"mean_charges_e": {"Rb": 0.8, "La": 1.92, "Ce": 1.89, "S": -1.35}, "mean_basin_volumes_Å3": {"Rb": 28.3, "La": 21.5, "Ce": 20.8, "S": 35.0}}, "structure": {"cell": {"a": 7.379, "b": 12.782, "c": 7.983, "beta": 107.95}, "sites": [["Rb", "2a", 0, 0, 0], ["Rb", "4g", 0, 0.3335, 0], ["La", "2d", 0, 0.5, 0.5], ["Ce", "4h", 0, 0.1666, 0.5], ["S", "4i", 0.2306, 0, 0.6999], ["S", "8j", 0.2347, 0.3319, 0.6998]], "relaxed_in": "r²SCAN+rVV10", "starting_structure": "a calculated one from the Alexandria database"}, "ground_state": {"method": "r²SCAN+rVV10", "program": "our DFT code", "energy_above_hull_meV_per_atom": 0, "magnetic_order": "ferromagnetic", "kind_of_order_is_decided_in_this_method": false}, "notes_on_the_results": {"notes": ["The remaining notes are on the crystal's structure and ground state.", "The magnetic order is undecided, since the lowest states are too close to rank with confidence.", "The gap depends on the order: in r²SCAN+rVV10 and on the same k-points, another state, with opposed spins and no net moment, has a gap that is 0.09 eV wider.", "Beside the open 4f shell of trivalent Ce, the gap in r²SCAN+rVV10 usually opens at the 4f levels, and one of this size was typically a third of HSE06's in our tests."]}, "run_times": {"this_property": ["Our DFT code, r²SCAN+rVV10 single point with Bader charges (12 atoms, 108 k-points, spin-polarised): 66 s on 16 vCPUs (Intel Xeon)."]}}